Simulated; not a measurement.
{"formula": "SrLaSbTe", "space_group": "R3m", "property": "spin–orbit splittings at the band edges", "method": {"name": "r²SCAN with spin–orbit coupling", "program": "dft", "known_error": "In our tests on 11 semiconductors with no atom heavier than tellurium, r²SCAN's split-off energies were typically 5% under the measured ones (in Carrier and Wei, arXiv:cond-mat/0403409), while its gaps are usually too narrow, and its spin splittings have had only one test against measurement (Sakano et al., arXiv:1205.3005)."}, "notes": ["The bands, and so the gap, were made self-consistent with spin–orbit coupling, with no atom moved.", "Coordinates of k are in the reciprocal axes of the conventional cell.", "The remaining notes are on the crystal's structure and ground state.", "Without spin–orbit coupling, a narrow gap in r²SCAN+rVV10 of a compound of Sb, Te, Hg or Tl can be too wide as well as too narrow.", "With spin–orbit coupling a gap in r²SCAN+rVV10 is usually too narrow, so it needn't be nearer the real one than the gap without."], "structure": {"cell": {"a": 4.674, "c": 22.954}, "sites": [["Sr", "3a", 0, 0, 0], ["La", "3a", 0, 0, 0.4928], ["Sb", "3a", 0, 0, 0.7514], ["Te", "3a", 0, 0, 0.2448]], "relaxed_in": "r²SCAN+rVV10", "starting_structure": "a calculated one from the Alexandria database"}, "values": {"r²SCAN_gap_without_the_coupling_eV": 0.78, "r²SCAN_gap_with_the_coupling_eV": 0.59, "valence_top_at": "Γ", "conduction_bottom_at": "zone-boundary point k = (0, 0.5, 1)", "valence_split_off_energy_eV": 0.62, "valence_spin_splitting_meV": 0, "valence_spin_splitting_coefficient_α_eV_Å": "under 0.05", "conduction_spin_splitting_meV": 0, "conduction_spin_splitting_coefficient_α_eV_Å": 0.24}, "ground_state": {"method": "r²SCAN+rVV10", "program": "dft", "energy_above_hull_meV_per_atom": 66, "magnetic_order": "none"}, "notes_on_the_results": {"notes": ["Without the coupling, the valence edge at Γ has three levels within 184 meV. With it, the second pair of levels there lies 105 meV lower than the first, and the third 690 meV lower. That fits one threefold level which the crystal field has split, with a split-off energy of 618 meV, though the levels' orbitals weren't examined.", "Without the coupling, the conduction edge isn't a threefold level that lies clear of the other bands, so it gets no split-off energy.", "Spins at the valence edge: the band's two branches lie within 1 meV of each other. Near Γ they have no splitting that is linear in k, or one with a coefficient under 0.05 eV Å.", "Spins at the conduction edge: the band's two branches lie within 1 meV of each other. Near the zone-boundary point k = (0, 0.5, 1) they part by 2αk, with a linear coefficient α of 0.24 eV Å along [1 0 0] and next to nothing across it. The spins keep mostly to one axis, roughly along [1 3 −1]. Their component along it makes up 99% of their squared length, with each direction of k weighted by its splitting squared. The points that are equivalent to it, or nearly, have other axes, and over them all the share is 36%. Rashba's pattern makes up 55% of the spins' squared length, with the same weights."]}, "run_times": {"this_property": ["r²SCAN single point, 2 runs (4 atoms): 5 s (64 k-points) and 9 s (256 k-points) on 4 vCPUs (AMD EPYC).", "r²SCAN single point with band energies, 2 runs (4 atoms, 196 k-points): 8 s (bands at 8 k-points) and 13 s (bands at 98 k-points) on 4 vCPUs (AMD EPYC).", "r²SCAN+SOC single point with band energies (4 atoms, 108 k-points, with a search for the band edges over many further k-points): 12 s on 16 vCPUs (AMD EPYC).", "Together these used 5.5 vCPU-minutes."]}}